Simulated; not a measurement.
{"property": "adsorption energy", "adsorbate": "H", "adsorbate_name": "hydrogen atom", "adsorbate_formula": "H", "surface": "bare NiSi(010), in the setting Pnma, whose b is the shortest axis", "series": ["Adsorption of single atoms on bare NiSi(010), in the setting Pnma, whose b is the shortest axis, changing the element", "Adsorption of H on bare silicides and aluminides, changing the compound"], "definition": "The energy of the slab with one adsorbate, less those of the relaxed clean slab and the free adsorbate, so that a negative one means binding. It has no zero-point, thermal or spin–orbit term.", "method": "Plane-wave PAW DFT in our DFT code, with a dipole correction and Gaussian smearing of 0.2 eV, extrapolated to none. r²SCAN+rVV10 relaxed the slabs at a cutoff of 570 eV with a shifted 2×2 mesh, and their energies are single points with a shifted 3×3 mesh. rev-vdW-DF2, vdW-DF2 and RPBE each relaxed the lowest structure and its references again, with no search of its own (so a looser form may be lower in it) and with the slab scaled to its own lattice, at 510 eV (570 for vdW-DF2). VASP 6.6.1 repeated the main single points at 600 eV, from two starts of the spins and with a free moment. In at least one of VASP's single points the second start didn't finish, so the first was taken. The free adsorbate is in a box, at Γ with 0.01 eV of smearing. Our DFT code's cutoffs are the middle of a smooth edge, and its single points have its search for lower electronic states. The slab's runs have no spin, and that with the adsorbate was tested for a magnetic state.", "slab": "The slab was cut from the bulk crystal, with 5 atomic layers. The lowest 2 are held at the bulk's places. Its cell has 40 Ni and 40 Si, and one adsorbate on one side, which is 0.89 per nm².", "search": "The learned potential PET-MAD with D3 and another learned potential proposed poses from 128 starts and 8 further moves. DFT took a few steps in 10 trials, and went on to relax 4. The search didn't look for reactions with the surface or for sites beneath it, which may lie lower. Starts were put in contact, so a barrier may lie between the gas and a structure here.", "known_errors": "This sort of face wasn't checked against measurements. On others r²SCAN+rVV10 mostly bound small adsorbates too strongly, with mean errors of 23% for atoms, radicals and CO on bare metals, 31% for other molecules there and 41% on bare conducting compounds. Against the RPA on its own structures, on Cu, Ru, Mo and TiN, r²SCAN+rVV10 bound molecules more strongly by 0.42 eV on average (44%, in 38 cases), and atoms and radicals by 0.45 eV (12%, in 17). rev-vdW-DF2 did so by 21% and 13%. In 70 random cases, two searches that were at least as thorough as this one differed by over 0.05 eV in five (by up to 1.2 eV, or about 50%), and in a sixth only one of them found a minimum with the molecule whole. So a lower structure is missed in a few per cent or more. In 25 cases, 1.3 to 2 times the area moved the energy by 0.02 eV on average (1%), and 0.19 at most. On ten metallic faces two more held layers moved CO's and O's energies by 0.06 eV on average (2%), and by 0.13 at most.", "notes": ["This five-layer slab takes a (1×2) distortion of up to 0.5 Å, which is calculated and not a measured one, and an adsorbate can change it.", "The energies here count from a higher, metastable form."], "doubts": ["Some of these results are doubtful; see the notes after them."], "adsorption_energy_eV": {"r²SCAN+rVV10": -3.01, "rev-vdW-DF2": -2.95, "vdW-DF2": -2.87, "RPBE": -2.77, "r²SCAN+rVV10 in VASP": -3.02}, "agreement": "The 4 functionals agree on the sign. They span 0.24 eV, or 8% of r²SCAN+rVV10's value.", "the_same_from_half_of_H2_eV": {"r²SCAN+rVV10": -0.67, "rev-vdW-DF2": -0.52, "vdW-DF2": -0.42, "RPBE": -0.48, "r²SCAN+rVV10 in VASP": -0.68}, "in_r²SCAN+rVV10": {"geometry": {"about": "A bond here is a distance within 0.4 Å of the sum of two covalent radii, or 0.3 Å with H.", "binding": "It is bonded to 1 Si of the surface.", "bonds_to_the_surface": {"adsorbate H to surface Si": {"ang": [1.5], "bond_index_ICOBI": [0.87]}}, "height_of_its_lowest_H_over_the_outermost_Ni_and_Si_ang": 1.51, "largest_move_in_the_slab_but_for_H_ang": {"Si": 0.16}, "shortest_distance_to_its_periodic_images_ang": 10.18}, "parts_of_the_energy_eV": {"straining_the_slab": 0.08, "joining_the_two_in_those_shapes": -3.09}, "rVV10's_term_within_the_whole_eV": -0.03, "bader_charges_e": {"net_on_the_adsorbate's_atoms": -0.68, "at_its_closest_bonds_before_and_after": {"surface Si": [0.27, 0.87]}}, "work_function_clean_and_covered_eV": [4.81, 4.81], "moments_muB": {"free_adsorbate": 1.0, "clean_slab": 0.0, "slab_with_the_adsorbate": 0.0, "of_which_on_the_adsorbate_by_hirshfeld": 0.0}, "vibrations": {"about": "Harmonic and unscaled. The slab is fixed. Modes against the surface are rough, and those under 100 cm⁻¹ aren't listed.", "adsorbed_per_cm": [2089, 568, 546], "change_of_zero_point_energy_on_adsorption_eV": 0.2}, "other_relaxed_structures": [{"binding": "It is bonded to 2 Ni of the surface.", "closest_bonds": ["adsorbate H to surface Ni, 1.61 Å", "adsorbate H to surface Ni, 1.66 Å"], "energy_from_the_same_zero_eV": -2.43}], "structure": {"about": "In Å, from the slab's nearest atom, with z along the outward normal.", "cell_ang": [[10.179, 0.0, 0.0], [0.0, 11.095, 0.0], [0.0, 0.0, 24.0]], "adsorbate": ["H 0.39 0.57 1.33"], "nearest_atoms_of_the_slab": ["Si 0.00 0.00 0.00", "Ni 0.95 1.61 -1.60", "Ni 0.85 -2.27 -0.26", "Ni -1.69 -1.50 -0.18", "Si 2.52 2.68 -0.18", "Si 1.82 -0.60 -1.57", "Ni -1.57 1.01 -1.50", "Ni 0.82 4.10 -0.17", "Si -2.54 2.64 -0.11", "Ni 3.36 -1.48 -0.21"]}}, "as_the_other_functionals_relaxed_it": {"rev-vdW-DF2": {"lattice_longer_by_percent": 0.9, "binding": "It is bonded to 1 Si of the surface. Within the slab 1 Ni–Si bond formed.", "bond_from_its_H_to_Si_ang": 1.51, "clean_slab's_largest_move_from_r²SCAN+rVV10's_scaled_one_ang": 0.5}, "vdW-DF2": {"lattice_longer_by_percent": 4.0, "bond_from_its_H_to_Si_ang": 1.5, "clean_slab's_largest_move_from_r²SCAN+rVV10's_scaled_one_ang": 0.5}, "RPBE": {"lattice_longer_by_percent": 1.8, "bond_from_its_H_to_Si_ang": 1.51}}, "orbital_levels_from_the_vacuum_eV": {"about": "An empty level within 1.2 eV of the vacuum is left out.", "r²SCAN+rVV10": {"free_adsorbate": {"highest_filled": -7.98}}}, "notes_on_the_results": {"doubts": ["In rev-vdW-DF2 an atom of the slab far from the adsorbate moved by 0.4 Å, so that value may depend on the size of the cell, and compare two forms of the slab."]}, "runs_below": "They are those on the slab with its adsorbate, and any that ran out of memory. The references' had like inputs, and are left out with their warnings. The first steps were stopped after six on purpose, which our DFT code can call a failure.", "run_times": ["relaxations with a learned potential, and not DFT (81 atoms): 7 s on one shared H100.", "search for poses with the learned potential PET-MAD-S 1.6.0 and D3 (81 atoms): 429 s on 16 vCPUs (AMD EPYC).", "r²SCAN+rVV10 first steps from several poses in our DFT code, 3 runs (81 atoms): 281 to 530 s each on 8 vCPUs (AMD EPYC).", "r²SCAN+rVV10 relaxation in our DFT code, 2 runs (81 atoms): 117 to 189 s each on 8 vCPUs (AMD EPYC).", "r²SCAN+rVV10 forces at displaced structures, for vibrations, in our DFT code (81 atoms): 316 s on 8 vCPUs (AMD EPYC).", "r²SCAN+rVV10 single point in our DFT code (81 atoms): 750 s on 16 vCPUs (AMD EPYC).", "r²SCAN+rVV10 single point in our DFT code (81 atoms): 283 s on 8 vCPUs (Intel Xeon).", "rev-vdW-DF2 relaxation in our DFT code (81 atoms): 145 s on 8 vCPUs (AMD EPYC).", "rev-vdW-DF2 single point in our DFT code (81 atoms): 82 s on 8 vCPUs (AMD EPYC).", "vdW-DF2 relaxation in our DFT code (81 atoms): 177 s on 8 vCPUs (AMD EPYC).", "vdW-DF2 single point in our DFT code (81 atoms): 107 s on 8 vCPUs (AMD EPYC).", "RPBE relaxation in our DFT code (81 atoms): 90 s on 8 vCPUs (AMD EPYC).", "RPBE single point in our DFT code (81 atoms): 87 s on 8 vCPUs (AMD EPYC)."]}